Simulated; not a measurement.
{"formula": "Rb3MnSc2Se6", "space_group": "C2/m", "property": "magnetic ground state among collinear orders", "method": {"name": "r²SCAN+rVV10", "program": "dft", "known_error": "On insulators without a U in our tests, it told rightly whether a magnet has a net moment or is an antiferromagnet in 124 of 135, missed measured ordered moments by 0.4 μB on average, and gave an order to 9 of 22 that really have none. Its competing phases and elements may have used any of our builds. Put on one zero, their energies agreed within 0.13 meV per atom in nine of ten, but about one magnetic run in fifty ended in another state."}, "notes": ["The moments are spins alone, and a site's is that within a sphere whose radius is about 0.4 of its atom's shortest bond.", "A label such as Se1 counts that element's sites, in the structure's order.", "Without a U, the gap in r²SCAN+rVV10 of a compound with moments on an open d shell can be several times too narrow."], "caution": "Some of these results are doubtful; see the notes after them.", "values": {"magnetic_order": "antiferromagnetic", "kind_of_order_is_decided_in_this_method": false, "net_moment_μB_per_formula_unit": 0.0, "site_moments_μB": {"Mn": [3.92, -3.92], "Se1": [0.03, -0.03], "Se2": [0.05, -0.05]}, "list_of_orders": [{"order": "the ground state's order (spins opposed in none of the Mn–Mn pairs at 6.81 Å and all at 8.18 Å)", "energy_meV_per_magnetic_atom": -0.6}, {"order": "parallel spins", "energy_meV_per_magnetic_atom": 0}, {"order": "spins opposed in half of the Mn–Mn pairs at 6.81 Å and none at 8.18 Å", "energy_meV_per_magnetic_atom": 0.4}, {"order": "spins opposed in half of the Mn–Mn pairs at 6.81 Å and all at 8.18 Å", "energy_meV_per_magnetic_atom": 0.6}, {"order": "spins opposed in all of the Mn–Mn pairs at 6.81 Å and all at 8.18 Å", "energy_meV_per_magnetic_atom": 4.1}]}, "structure": {"cell": {"a": 6.993, "b": 11.689, "c": 8.184, "beta": 107.3}, "sites": [["Rb", "2a", 0, 0, 0], ["Rb", "4g", 0, 0.3277, 0], ["Mn", "2d", 0, 0.5, 0.5], ["Sc", "4h", 0, 0.1626, 0.5], ["Se", "4i", 0.2264, 0, 0.6965], ["Se", "8j", 0.2168, 0.3403, 0.6793]], "relaxed_in": "r²SCAN+rVV10", "starting_structure": "a calculated one from the Alexandria database"}, "ground_state": {"method": "r²SCAN+rVV10", "program": "dft", "energy_above_hull_meV_per_atom": 53}, "notes_on_the_results": {"notes": ["By their coarse meshes of k-points, the list's energies can be several meV off.", "The magnetic order is undecided, since the lowest states are too close to rank with confidence. One of them has a net moment of 4.0 μB per formula unit, and the values are for another. Spins are parallel out to 6.99 Å, and opposed in all of the Mn–Mn pairs at 8.18 Å and in all at 9.05 Å. The spins form alternating (001) layers, 7.8 Å apart. With its spins parallel, the net moment is 4.00 μB per formula unit, which counts the spin outside the spheres too.", "This is the lowest state found from seven collinear starts. The list's distances and energies, per Mn, are from rougher runs with fewer k-points, on the structure relaxed from parallel spins. With the full k-points, and relaxed only where that promised a gain, this state lies 0.4 meV per Mn below parallel spins. Relaxing this order promised next to no gain, so its structure is the one to which the parallel start relaxed. The gap depends on the order: in r²SCAN+rVV10 and on the same k-points, another state, with a net moment of 4.0 μB per formula unit, has a gap that is 0.08 eV narrower. The list leaves out further states, from +5.0 up."]}}